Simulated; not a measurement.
{"formula": "C13H9N3O", "space_group": "Cc", "property": "relaxed structure and formation energy", "method": {"name": "r²SCAN+rVV10", "program": "dft", "known_error": "On molecular and organic crystals with hydrogen in our tests, none with a Hubbard U, it put 14 formation energies 0.1 eV per atom below their measured enthalpies, and made volumes 5% too small, on average. Its competing phases and elements may have used any of our builds. Put on one zero, their energies agreed within 0.13 meV per atom in nine of ten, but about one magnetic run in fifty ended in another state."}, "notes": ["The hull is built from a list of measured and predicted phases of these elements, in the same method. Most of those were relaxed by a learned potential and then loosely by DFT, which in a few left the potential's cell as it was.", "The formation energy leaves out zero-point energy, which matters with so much hydrogen.", "The cohesive energy is relative to free atoms, and not to free molecules.", "An organic compound can lie far above the hull and still keep, since its bonds change only over high barriers.", "The groups are judged by their atoms' distances, and leave out bonds to metals.", "A label such as C1 counts that element's sites, in the structure's order.", "The formation energy is relative to graphite, H₂ molecules, O₂ molecules and N₂ molecules.", "Our list of phases has no other structure of this formula, so none was compared."], "caution": "Some of these results are doubtful; see the notes after them.", "structure": {"cell": {"a": 6.312, "b": 10.433, "c": 15.534, "beta": 90.27}, "sites": [["C", "4a", 0, -0.0066, 0], ["C", "4a", 0.0277, 0.0256, 0.7542], ["C", "4a", 0.0712, 0.251, 0.0385], ["C", "4a", 0.0708, 0.1543, 0.7727], ["C", "4a", 0.1658, 0.0714, 0.2827], ["C", "4a", 0.1783, 0.0273, 0.0467], ["C", "4a", 0.2169, 0.1568, 0.0649], ["C", "4a", 0.2492, 0.1854, 0.82], ["C", "4a", 0.3402, 0.4935, 0.7086], ["C", "4a", 0.3443, 0.0393, 0.3293], ["C", "4a", 0.3566, 0.4128, 0.4717], ["C", "4a", 0.3875, 0.0895, 0.8487], ["C", "4a", 0.3937, 0.2835, 0.4928], ["H", "4a", 0.1051, 0.3501, 0.0543], ["H", "4a", 0.1298, 0.1707, 0.2685], ["H", "4a", 0.2887, 0.0448, 0.5695], ["H", "4a", 0.2833, 0.2842, 0.837], ["H", "4a", 0.2806, 0.2123, 0.4714], ["H", "4a", 0.4518, 0.1122, 0.3526], ["H", "4a", 0.4836, 0.1265, 0.1244], ["H", "4a", 0.4678, 0.3938, 0.9846], ["H", "4a", 0.464, 0.2724, 0.2494], ["O", "4a", 0.3889, 0.1975, 0.1073], ["N", "4a", 0.0622, 0.3674, 0.3965], ["N", "4a", 0.184, 0.4553, 0.4237], ["N", "4a", 0.185, 0.468, 0.6726]], "relaxed_in": "r²SCAN+rVV10", "before_relaxation": {"source": "a measured one from the Crystallography Open Database", "space_group": "Cc", "cell": {"a": 6.531, "b": 10.747, "c": 15.851, "beta": 93.54}, "sites": [["C", "4a", 0, 0.001, 0], ["C", "4a", 0.03, 0.023, 0.7567], ["C", "4a", 0.0671, 0.2471, 0.0396], ["C", "4a", 0.0716, 0.1461, 0.7747], ["C", "4a", 0.1674, 0.0695, 0.2853], ["C", "4a", 0.1756, 0.0358, 0.0466], ["C", "4a", 0.2118, 0.1589, 0.0645], ["C", "4a", 0.2487, 0.1783, 0.8216], ["C", "4a", 0.3419, 0.4894, 0.7105], ["C", "4a", 0.3451, 0.0375, 0.3313], ["C", "4a", 0.357, 0.4108, 0.4732], ["C", "4a", 0.3859, 0.0862, 0.8492], ["C", "4a", 0.3911, 0.2874, 0.4936], ["H", "4a", 0.0887, 0.3302, 0.0539], ["H", "4a", 0.1389, 0.1526, 0.2733], ["H", "4a", 0.2698, 0.0242, 0.5659], ["H", "4a", 0.2761, 0.2613, 0.8346], ["H", "4a", 0.2948, 0.2275, 0.4763], ["H", "4a", 0.4374, 0.0988, 0.3502], ["H", "4a", 0.4607, 0.1372, 0.1204], ["H", "4a", 0.4777, 0.4177, 0.9867], ["H", "4a", 0.4801, 0.2925, 0.2553], ["O", "4a", 0.3844, 0.1997, 0.1085], ["N", "4a", 0.0639, 0.3698, 0.3964], ["N", "4a", 0.1813, 0.4545, 0.4252], ["N", "4a", 0.1904, 0.4639, 0.6752]]}}, "values": {"formation_energy_eV_per_atom": 0.028, "energy_above_hull_meV_per_atom": 294, "cohesive_energy_eV_per_atom": 5.3, "band_gap_eV": 1.73, "gap_is_direct": false, "least_direct_gap_eV": 1.76, "density_g_per_cm3": 1.45, "volume_Å3_per_atom": 9.84, "magnetic_order": "none", "covalent_groups_of_non_metals_per_formula_unit": {"C13H9N3O": 1}, "dimensions_of_bonding": 0, "is_polar": true, "nearest_neighbours_Å": {"H–O": 0.99, "C–H": 1.08, "C–N": 1.16, "N–N": 1.27, "C–O": 1.34, "C–C": 1.37}, "neighbours": {"C1, C3, C4, C5, C6, C8, C10 and C13": "1 H at 1.08 to 1.09 Å and 2 C at 1.37 to 1.41 Å (C–C–C 119 to 121°)", "C2": "3 C (1 at 1.40, 1 at 1.41 and 1 at 1.42 Å)", "C7": "1 O at 1.34 Å and 2 C at 1.40 and 1.41 Å", "C9": "1 N at 1.16 Å and 1 C at 1.42 Å (N–C–C 179°)", "C11 and C12": "1 N at 1.39 to 1.40 Å and 2 C at 1.40 to 1.41 Å", "H1, H2, H3, H4, H5, H6, H8 and H9": "1 C at 1.08 to 1.09 Å", "H7": "1 O at 0.99 Å, facing 1 N at 1.77 Å (O–H···N 164°)", "O": "1 H at 0.99 Å and 1 C at 1.34 Å", "N1 and N2": "1 N at 1.27 Å and 1 C at 1.39 to 1.40 Å (N–N–C 115°)", "N3": "1 C at 1.16 Å"}, "lowest_mixture_of_other_formulas": [{"formula": "C", "share_of_atoms": 0.481}, {"formula": "NH3", "space_group": "P2_13", "share_of_atoms": 0.308, "formation_energy_eV_per_atom": -0.365, "structure_is_from": "the Materials Project"}, {"formula": "NH4CH2O2N", "space_group": "Ibam", "share_of_atoms": 0.211, "formation_energy_eV_per_atom": -0.731, "structure_is_from": "the Materials Project"}], "energy_above_that_mixture_meV_per_atom": 294}, "measured": ["Measured at an unlisted temperature: a = 6.531 Å, b = 10.747 Å, c = 15.851 Å and β = 93.54° (Zhang, Acta Crystallographica E, 2008; COD 2217795). The relaxed volume is 7.9% smaller. In the measured cell, the relaxed fractional coordinates put every atom but H within 0.10 Å of its measured place, and every H within 0.27 Å. A measured place of H is often rough, above all where it was found with X-rays, which hardly see H and put it too near the atom that it is bonded to. One C atom's 2 nearest C in the measured crystal lie at a mean of 1.37 Å, and in the relaxed one the same atoms lie at a mean of 1.40 Å. Either the calculation or the measurement may be at fault, since published coordinates are often much less sure than the cell."], "notes_on_the_results": {"notes": ["DFT reaches this structure both by itself and after a learned potential has taken the relaxation's first steps. No distortion of lower symmetry was looked for, except any that an order of spins or orbitals brings, so the crystal may be unstable against one.", "Its volume ends 8% smaller than in the measured structure from which it began. The calculation leaves out thermal and zero-point expansion.", "The strongest bonds, judged by their lengths, form separate C₁₃H₉ON₃ groups, and the shortest contact between those is H–N at 1.77 Å. Between atoms other than H it is O–N at 2.74 Å.", "No moments survive from a start with parallel spins.", "The band gap is indirect, from the zone-boundary point k = (0, 1, 0) to Γ. The least direct gap lies at Γ. Here k is in the reciprocal axes of the conventional cell.", "In our tests on crystals of molecules, so narrow a gap in r²SCAN+rVV10 was typically 25 to 40% narrower than HSE06's, which may itself be too narrow."]}, "run_times": {"relaxation_and_ground_state": ["The learned potential PET-MAD, first guess at the structure, which DFT may not use (52 atoms): 32 s on 4 vCPUs (AMD EPYC).", "r²SCAN+rVV10 single point, 2 runs (52 atoms, 24 k-points, spin-polarised): 16 to 20 s each on 16 vCPUs (AMD EPYC).", "r²SCAN+rVV10 relaxation, 5 runs (52 atoms): from 12 s (24 k-points, 2 steps) to 45 s (24 k-points, 13 steps) on 16 vCPUs (AMD EPYC), summing to 2.0 min.", "r²SCAN+rVV10 single point with band energies, 2 runs (52 atoms, 24 k-points): 15 s (bands at 20 k-points) and 17 s (bands at 49 k-points) on 16 vCPUs.", "Together these used 53 vCPU-minutes."]}}